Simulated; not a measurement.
{"formula": "V3FePt12", "space_group": "P4/mmm", "property": "Bader charges", "method": {"name": "r²SCAN, with Bader's analysis of the density", "program": "our DFT code", "known_error": "In our tests on over 100 crystals, our DFT code's and VASP's mean charges of an element differed by 0.01 e in the median, and by about 0.3 e at most, in perchlorates, where our DFT code's match a calculation with all the electrons."}, "notes": ["Sites are numbered by element in the order of the structure's list, and are given only where an element's atoms differ by 0.05 e or more.", "A Bader charge is not an oxidation state: in a salt it's usually smaller, and in an alloy it also counts how the atoms share the space.", "Our own script averages the atoms' charges, and gives any maximum of the density on a bond between two like atoms of a non-metal or metalloid to those atoms.", "Electrons between the atoms, as in an electride, count as an atom's unless the density has a maximum there.", "The values leave out spin–orbit coupling.", "The remaining notes are on the crystal's structure and ground state.", "r²SCAN can give a metal moments that are too large, or that the real one lacks, and can choose the wrong order."], "structure": {"cell": {"a": 3.896, "c": 15.575}, "sites": [["V", "1a", 0, 0, 0], ["V", "2g", 0, 0, 0.2511], ["Fe", "1b", 0, 0, 0.5], ["Pt", "1c", 0.5, 0.5, 0], ["Pt", "1d", 0.5, 0.5, 0.5], ["Pt", "2h", 0.5, 0.5, 0.2502], ["Pt", "4i", 0, 0.5, 0.1252], ["Pt", "4i", 0, 0.5, 0.3751]], "relaxed_in": "r²SCAN", "starting_structure": "a calculated one from the Alexandria database"}, "values": {"mean_charges_e": {"V": 1.41, "Fe": 1.04, "Pt": -0.44}, "charges_of_unlike_sites_e": {"Pt1": -0.47, "Pt2": -0.36, "Pt3": -0.46, "Pt4": -0.47, "Pt5": -0.42}, "mean_basin_volumes_Å3": {"V": 9.2, "Fe": 9.6, "Pt": 16.6}}, "ground_state": {"method": "r²SCAN", "program": "our DFT code", "energy_above_hull_meV_per_atom": 0, "magnetic_order": "ferromagnetic"}, "run_times": {"this_property": ["Our DFT code, r²SCAN single point with Bader charges (16 atoms, 864 k-points, spin-polarised): 2.0 min on 16 vCPUs (AMD EPYC)."]}}